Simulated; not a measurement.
{"formula": "Y4C7", "space_group": "P2_1/c", "property": "plasma frequency and Fermi velocity", "method": {"name": "r²SCAN", "program": "The DFT code and BoltzTraP2 26.3.1", "known_error": "In our tests on 28 metals, its plasma frequencies missed the measured ones by 13% in the median and were mostly too high, most of all in the magnets Fe and FeSn, at 1.7 and 2.6 times the measured."}, "caution": "Some of these results are doubtful; see the notes after them.", "values": {"plasma_frequency_eV": null, "rms_fermi_velocity_1e5_m_per_s": null, "resistivity_times_mean_free_path_1e-16_ohm_m2": null}, "structure": {"cell": {"a": 3.713, "b": 13.709, "c": 6.472, "beta": 104.62}, "sites": [["Y", "4e", 0.0544, 0.1632, 0.1604], ["Y", "4e", 0.3676, 0.0553, 0.7397], ["C", "2a", 0, 0, 0], ["C", "4e", 0.2665, 0.6048, 0.0495], ["C", "4e", 0.3803, 0.6964, 0.0472], ["C", "4e", 0.4676, 0.2162, 0.9239]], "relaxed_in": "r²SCAN", "starting_structure": "a calculated one from the Materials Project"}, "ground_state": {"method": "r²SCAN", "program": "dft", "energy_above_hull_meV_per_atom": 0, "magnetic_order": "none"}, "notes_on_the_results": {"notes": ["BoltzTraP2 interpolated the bands from 1474 irreducible k-points. The sums over the Fermi surface are at 300 K, without spin–orbit coupling. The plasma frequency is Drude's, unscreened. All electrons are taken to have one mean free path λ, which isn't calculated. Correlations that make electrons heavier are left out. The figures below failed a check, so they are only a guide, and aren't given as values.", "The plasma frequency is 0.25 eV along b, 0.17 at 35° from the normal to the bc plane and 0.06 at 35° from c, with a root mean square of 0.18. The root-mean-square velocity is 2.29 × 10⁵ m/s.", "The resistivity times λ is 2300 × 10⁻¹⁶ Ω m² along b, 3700 at 35° from the normal to the bc plane and 24000 at 35° from c, with a harmonic mean of 4000. A product of over 999 isn't given as a value, since it is only rough, and the k-mesh's noise can make it far too low.", "With under 0.02 states per eV and atom at the Fermi level the sums are unsure, since the k-meshes may miss or misjudge such small pockets of carriers. The valence and conduction bands overlap by next to nothing, if at all, so the number of carriers depends strongly on the temperature.", "These figures aren't quite converged: between the two densest k-meshes that were used, the lowest, the middle and the highest plasma frequency differ by 0.00, 0.00 and 0.01 eV, and their root mean square by 4%.", "A plasma frequency under 0.2 eV may be mostly the k-mesh's noise.", "The remaining notes are on the crystal's structure and ground state.", "The ground state's bands, in r²SCAN, touch or overlap only slightly, and that functional can close a real gap."]}, "run_times": {"this_property": ["r²SCAN single point with band energies, 7 runs (22 atoms, 160 k-points): from 20 s (bands at 86 k-points) to 89 s (bands at 1,474 k-points) on 16 vCPUs, summing to 4.2 min.", "BoltzTraP2, band interpolation and Boltzmann transport, 4 runs (22 atoms, 3 bands): from 2 s (86 irreducible k-points) to 10 s (1,474 irreducible k-points) on 4 vCPUs (AMD EPYC), summing to 16 s.", "Together these used 69 vCPU-minutes."]}}